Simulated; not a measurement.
{"formula": "Y2Pd", "space_group": "Pnma", "property": "vacancy", "of": {"defect": "Pd vacancy", "charge": 0}, "method": {"name": "r²SCAN supercell, relaxed in a fixed cell", "program": "dft", "known_error": "In 25 pure metals the vacancy's energy was 0.3 eV from the measured one on average and up to 1.1 eV off; no alloy or metallic compound was checked, and of magnetic compounds only two oxides, whose O vacancies were 0.3 and 0.9 eV too high."}, "notes": ["It is in a supercell of 48 atoms that repeats every 11.3 Å.", "In the compound the chemical potential of Pd is at most its element's, and wherever it is lower, the vacancy costs less by as much."], "caution": "Some of these results are doubtful; see the notes after them.", "values": {"formation_energy_with_its_atom_put_in_its_element_eV": 2.78, "the_same_with_no_atom_moved_eV": 2.95, "element_as": "fcc Pd (space group Fm-3m, ferromagnetic in r²SCAN, unlike the real metal; the moments lower that metal by about 10 meV per Pd atom)", "change_of_net_moment_muB": null}, "structure": {"cell": {"a": 7.106, "b": 4.921, "c": 8.758}, "sites": [["Y", "4c", 0.0147, 0.25, 0.1689], ["Y", "4c", 0.1428, 0.25, 0.5837], ["Pd", "4c", 0.2408, 0.25, 0.9079]], "relaxed_in": "r²SCAN", "starting_structure": "a calculated one from the Open Quantum Materials Database"}, "ground_state": {"method": "r²SCAN", "program": "dft", "energy_above_hull_meV_per_atom": 5, "magnetic_order": "none"}, "notes_on_the_results": {"notes": ["Relaxing moves the nearest atoms: 7 Y by between 0.33 Å inwards and 0.14 Å outwards.", "A learned potential (PET-OMat) gave DFT its first guess, and found no other low minimum by pushing the atoms around this vacancy. From the undistorted crystal, DFT reached the same energy.", "It came out with a moment of 1.2 μB, which isn't settled, since r²SCAN gives false moments to some non-magnetic metals.", "The remaining notes are on the crystal's structure and ground state.", "Learned potentials relaxed some other structures of this formula and put them higher, and DFT didn't calculate them, so one may still be lower."]}, "run_times": {"this_property": ["The learned potential PET-OMat, relaxations of a supercell with a vacancy (47 atoms, 1 defect position): 26 s on 16 vCPUs (AMD EPYC).", "r²SCAN relaxation in a fixed cell, 5 runs (16 k-points): from 46 s (47 atoms, 4 steps) to 3.2 min (47 atoms, spin-polarised, 3 steps) on 16 vCPUs (AMD EPYC), summing to 8.6 min.", "r²SCAN single point, 7 runs: from 14 s (12 atoms, 500 k-points) to 13 min (47 atoms, 5×5×5 k-mesh, spin-polarised) on 16 vCPUs, summing to 25 min.", "r²SCAN single point (12 atoms, 64 k-points): 9 s on 4 vCPUs (AMD EPYC).", "Together these used 9.2 vCPU-hours.", "Its runs, timed or not, include those on the perfect crystal, but not any shared ones behind its element's energy."]}}